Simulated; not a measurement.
{"formula": "Te", "space_group": "R-3", "property": "point defect", "of": {"defect": "interstitial Cu"}, "method": {"name": "DD-RSH-CAM supercell at one k-point, with the atoms held where r²SCAN+rVV10 left them after a search in PBEsol, and corrected for its size", "program": "VASP 6.6.1, with our DFT code for the band gap and the permittivities, and pydefect 0.10.1 for the correction"}, "notes": ["Charges from +3 to −1 were calculated, in a supercell of 48 atoms whose images lie 12.2 Å apart. There, at one mean-value k-point, away from Γ, VASP relaxed 14 defect structures with PBEsol, and then, with r²SCAN+rVV10, the best at each charge that the defect held. A relaxation stops, often at its first step in the second functional, once it is predicted to gain under 4 meV more in the first or 8 meV in the second, and that gain is counted. One that runs out of steps may have up to 50 meV left. The size correction (after Kumagai and Oba) uses a static permittivity of 20 to 68 by axis.", "Where Cu has a partly filled d or f shell, its levels are less sure, since its structures and spins come from semilocal functionals, and a hybrid too can misplace such a shell.", "Only the nearest neighbours are listed, so longer bonds may be left out.", "The remaining notes are on the crystal's structure and ground state.", "Without spin–orbit coupling, a narrow gap in r²SCAN+rVV10 of a compound of Sb, Te, Hg or Tl can be too wide as well as too narrow."], "values": {"host_band_gap_eV": 0.7, "stable_charges": [1, -1], "transition_levels": [{"charges": "+1/-1", "above_valence_band_eV": 0.47, "below_conduction_band_eV": 0.23}]}, "structure": {"cell": {"a": 12.228, "c": 4.813}, "sites": [["Te", "18f", 0.0377, 0.2191, 0.1476]], "relaxed_in": "r²SCAN+rVV10", "starting_structure": "a calculated one from the Alexandria database"}, "ground_state": {"method": "r²SCAN+rVV10", "program": "our DFT code", "energy_above_hull_meV_per_atom": 27, "magnetic_order": "none"}, "notes_on_the_results": {"notes": ["VASP then ran DD-RSH-CAM on three of the defect's structures and on the perfect cell, with the atoms held. Those are the states that were stable in r²SCAN or might become so, with any other spin that lay lowest in PBEsol but that neither of the two could hold, and the hybrid hasn't tested any other charge. The valence-band top is the perfect cell's highest level, moved by r²SCAN's step from its k-point to the true top, and the gap of 0.7 eV is DD-RSH-CAM's by our DFT code. These values leave out spin–orbit coupling, which narrows the ground state's gap by 0.02 eV. DD-RSH-CAM's share of exact exchange falls from 100% at short range to 3% at long range, which is the inverse of the crystal's electronic permittivity, and is half way between at 0.4 Å.", "As the Fermi level rises through the gap, the defect's charge goes from +1 to −1. (+1/−1) lies 0.47 eV above the valence-band top and 0.23 eV below the conduction-band bottom. It takes more than one electron at once (negative U), and there the charge 0 lies 0.11 eV higher.", "Counting from the valence-band top, the study from r²SCAN+rVV10's energies, in HSE06's gap of 0.9 eV, has (+1/−1) at 0.50 eV. That puts (+1/−1) 0.39 eV below HSE06's conduction-band bottom.", "At a charge of +1, it has 5 Te at 2.53 to 2.89 Å. At a charge of −1, it has 5 Te at 2.51 to 2.80 Å, and one Te atom has moved 1.2 Å away from it.", "The remaining notes are on the crystal's structure and ground state.", "The crystal lies 27 meV per atom above another structure of this formula, a measured one (COD 9008580) in space group P3_221, whose strongest bonds, judged by their lengths, form chains."], "on_the_method": {"known_error": "This sort of defect wasn't checked systematically, but donors' levels deeper than 0.1 eV were 0.4 eV from measured ones on average, and anion vacancies' 0.2 eV."}}, "run_times": {"this_property": ["Our DFT code, r²SCAN DFPT permittivity and Born charges with their ground state (6 atoms, 200 k-points, 2,048-point k-mesh for the density and further k-points of its own for the field's response): 1.8 min on 16 vCPUs (AMD EPYC).", "Our DFT code, RPA@r²SCAN dielectric matrix at one q-point with its ground state (6 atoms, 2 k-points, 867 empty bands, 150 eV screening cutoff): 12 s on 16 vCPUs (AMD EPYC).", "Our DFT code, DD-RSH-CAM single point (6 atoms, 112 k-points): 57 s on 16 vCPUs (AMD EPYC).", "Our DFT code, DD-RSH-CAM's screened stand-in single point with band energies (6 atoms, 112 k-points, bands at 12 k-points): 3.1 min on 16 vCPUs (AMD EPYC).", "Our DFT code, r²SCAN single point, 2 runs (6 atoms): 6 s (54 k-points) and 9 s (200 k-points) on 4 vCPUs (AMD EPYC).", "Our DFT code, r²SCAN single point with band energies, 6 runs (6 atoms, 112 k-points): from 7 s (bands at 23 k-points) to 18 s (bands at 135 k-points) on 4 vCPUs (AMD EPYC), summing to 63 s.", "Our DFT code, HSE06 single point with band energies (6 atoms, 112 k-points, bands at 12 k-points): 2.9 min on 16 vCPUs (AMD EPYC).", "Our DFT code, r²SCAN single point with band energies (6 atoms, 112 k-points, bands at 4 k-points): 7 s on 4 vCPUs (AMD EPYC).", "Our DFT code, r²SCAN DFPT Γ-point phonons, permittivity and Born charges with their ground state (6 atoms, 200 k-points, 2,048-point k-mesh for the density and further k-points of its own for the field's response): 2.1 min on 16 vCPUs (AMD EPYC).", "pydefect, finite-size charge corrections, 19 runs: 2 to 4 s each on 4 vCPUs (Intel Xeon), summing to 41 s.", "Its runs, timed or not, include those on the perfect crystal, and the semilocal search for the defect's structures."]}}